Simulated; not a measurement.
{"formula": "La2CuTi3O10", "space_group": "I-4m2", "property": "refractive index and optical absorption", "method": {"name": "r²SCAN by independent particles, moved to HSE06's gap, without excitons, local fields, phonons or spin–orbit coupling", "program": "dft", "known_error": "We have no test on magnets, and in our tests on 54 other crystals with direct gaps over 1.2 eV, it missed the refractive index measured below the gap by 3% on average."}, "notes": ["The onsets share the error of HSE06's gap. In our tests on nine magnetic oxides of copper, HSE06's gap was always wider than the measured one, by 1.4 eV on average.", "The remaining notes are on the crystal's structure and ground state.", "r²SCAN can choose the wrong magnetic order, or give one to a crystal that really has none."], "caution": "Some of these results are doubtful; see the notes after them.", "values": {"refractive_index_at_long_wavelengths": 2.16, "electronic_permittivity": 4.66, "refractive_index_at_589_nm": 2.22, "refractive_index_at_589_nm_by_polarisation": {"across c": 2.23, "along c": 2.2}, "birefringence_at_long_wavelengths": 0.016, "birefringence_at_589_nm": 0.027, "abbe_number": 26, "onset_of_direct_absorption_at_1_per_μm_eV": 3.61, "onset_above_band_gap_eV": 0.07, "onset_of_direct_absorption_at_10_per_μm_eV": 3.65, "direct_absorption_at_589_nm_per_μm": 0, "efficiency_of_an_ideal_solar_cell_0.5_μm_thick_by_direct_absorption_percent": 0.8}, "structure": {"cell": {"a": 3.831, "c": 26.096}, "sites": [["La", "4e", 0, 0, 0.4173], ["Cu", "2c", 0, 0.5, 0.25], ["Ti", "2a", 0, 0, 0], ["Ti", "4e", 0, 0, 0.1621], ["O", "4e", 0, 0, 0.0741], ["O", "4e", 0, 0, 0.2307], ["O", "4f", 0, 0.5, 0.0007], ["O", "4f", 0, 0.5, 0.1474], ["O", "4f", 0, 0.5, 0.6443]], "relaxed_in": "r²SCAN", "starting_structure": "a calculated one from the Materials Project"}, "ground_state": {"method": "r²SCAN", "program": "dft", "energy_above_hull_meV_per_atom": 60, "magnetic_order": "antiferromagnetic"}, "notes_on_the_results": {"notes": ["Every transition is moved up by 2.32 eV, which makes the least direct gap 3.61 eV, as in HSE06. The band gap in HSE06 is 3.55 eV, and without phonons nothing is absorbed between the two.", "The transition across r²SCAN's least direct gap is weak: its Kane energy 2|p|²/m is 0.09 eV, as a mean over polarisations (0.14 across c and 0.00 along c). The first transition at that point whose mean Kane energy is 1 eV or more lies 3.05 eV higher. But absorption is strong just above that gap, so the transition across the least direct gap doesn't describe the edge.", "Some polarisation reaches 1 per μm at 3.61 eV, and at 3.85 eV all of them do, a spread of 0.23 eV. By axis, it is first reached at 3.61 eV across c and 3.85 eV along c.", "Up to 11 eV, the mean ε₂, smoothed by 0.1 eV, has peaks of 1.1 at 3.8 eV, 1.3 at 5.1 eV, 6.7 at 7.3 eV and 6.5 at 8.9 eV.", "The shift exceeds the gap that it corrects, so the strength of the absorption near the edge is uncertain. Where that absorption is strong, the index is uncertain too, even at long wavelengths. In a magnet one shift for all transitions is crude, and those within an ion's own shell, which colour many such crystals, are missing. r²SCAN misplaces the f levels of La, so the transitions from or to them are unreliable.", "The remaining notes are on the crystal's structure and ground state.", "Without a U, the gap in r²SCAN of a compound with moments on an open d shell can be several times too narrow."]}, "run_times": {"this_property": ["HSE06 single point with band energies (32 atoms, 20 k-points, bands at 5 k-points, spin-polarised): 3.8 min on 16 vCPUs (Intel Xeon).", "r²SCAN single point with independent-particle optics (32 atoms, 100 k-points, 302 bands, k·p interpolation between the k-points, spin-polarised): 3.1 min on 16 vCPUs (AMD EPYC).", "r²SCAN single point with independent-particle optics (32 atoms, 100 k-points, 1 k-point for the optics, 118 empty bands, spin-polarised): 66 s on 16 vCPUs (AMD EPYC).", "Together these used 2.1 vCPU-hours."]}}